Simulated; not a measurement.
{"material": "amorphous SiO₂/largely crystalline HfO₂ with an oxide layer of 50% Be and 50% Ho, at 10.9×10¹⁴ cations/cm²", "family": "thinner and thicker dipole layers between amorphous silica and largely crystalline hafnia", "design": {"dopant": "Ho", "codopant": "Be", "share": 50, "cations": 12}, "added_cations_1e14_per_cm2": {"Be": 5.44, "Ho": 5.44}, "method": "Learned potentials made this structure. NEP89 quenched the two films, and PET-MAD relaxed them, and then, with every mass set to 25 u, melted the middle of the stack at 5000 K, held it at 3200 K for 4.5 ps, cooled it to 1400 K in 9 ps and then to 100 K, and relaxed it. r²SCAN in our DFT code at 500 eV (PAW, Γ point, dipole correction) then relaxed it for up to 12 steps, towards 0.12 eV/Å. Atoms tagged 0 stayed where the potentials put them, and those tagged 2 moved as one body. The undoped stacks' and crystalline oxides' values were calculated beforehand in our DFT code, with the same PAW files. A threshold shift is the vacuum step of a blank, which is the same stack with a layer of HfO₂, less this stack's. The learned potential is poor for open 4f shells, so it melted Y in place of Ho, and only the DFT relaxation tells the two apart. There Ho is trivalent, with its 4f electrons held in the core, so their levels are left out of the gap. The blank's layer has as many cations as this one. What HSE06 adds to the blank is taken from a blank with eight. No cell was tested for whether bonds still join the silica to the hafnia.", "check_against_measurements": "At this dose the method failed its check. With La, Al and Y, mean shifts from the blank were 0.37 V off, where predicting no shift gives 0.29, though the three came out in the measured order. From the stack with no layer, which wasn't the check's zero, they were 0.20 V off. The measured values were interpolated or scaled from other doses, and the other elements and quantities are unchecked at this one. No measured shift was compared for Be. No measured shift was compared for Ho.", "limits": "There is no silicon channel, gate metal or fixed charge, and the layer was put at the interface by hand. The potentials have no explicit long-range electrostatics. PET-MAD's energies favour large dipoles more than r²SCAN's do, so it probably exaggerates differences between layers. The slab's free faces can set its gap. The melt's height is fixed by an assumed volume for each oxide, which the added thickness mostly repeats.", "note": "This is one small glass. Its step scatters from glass to glass by 0.6 to 1.2 V, depending on the layer, so only the mean of many is a prediction. A state's shares are as our DFT code divides it among the atoms, and another division would give other shares.", "caution": "Some of these results are doubtful; see the notes after them.", "zero_of_the_shifts": "The blank only adds HfO₂ to HfO₂, which should shift nothing, yet its vacuum step lies 0.41 ± 0.05 V from that of the stack with no layer, for an unknown cause. So the zero of these shifts is unsure by about that much, and those from the blank were mostly more negative than the measured ones. This layer's mean shift is negative from the blank and positive from the stack with no layer, so the calculation doesn't show which way it moves a threshold.", "threshold_shift_of_all_cells_V": {"mean": -0.375, "standard_error": 0.075, "cells": 128, "mean_from_the_stack_with_no_layer": 0.035}, "r2SCAN": {"vacuum_step_hafnia_less_silica_eV": -1.404, "slab_gap_eV": 4.351, "highest_filled_state_shares": {"O": 0.94, "Si": 0.02, "Hf": 0.01, "Be": 0.02, "Ho": 0.01}, "lowest_empty_state_shares": {"O": 0.39, "Si": 0.0, "Hf": 0.61, "Be": 0.0, "Ho": 0.0}, "threshold_shift_V": -0.048, "largest_force_left_eV_per_angstrom": 0.105, "dopants": {"Be": {"effective_coordination_number": 3.07, "oxygen_bond_angstrom": 1.568, "share_of_its_oxygens_on_Si": 0.35, "share_of_its_oxygens_on_Hf": 0.65}, "Ho": {"effective_coordination_number": 4.55, "oxygen_bond_angstrom": 2.194, "share_of_its_oxygens_on_Si": 0.42, "share_of_its_oxygens_on_Hf": 0.62}}, "Si_O_Si_bridges": 39, "oxygens_on_one_Si": 18, "O_O_bonds": 0}, "structure_from_the_learned_potentials": {"cell_angstrom": [10.5, 10.5, 29.0], "elements": "O Si O Si O O Si Si O Si O Si O O O O Si O O O O Si Si O O O Si O O O O O Si O O O O Si O O O O Si O O Si Si Si O O O Si O O Si O O O O O O Si Si O O O O O Si Si Si Si O O O O O Hf O Hf O Hf O O O O Hf O O O Hf O O O Hf Hf O O O O O Hf O O O Hf O O O O O Hf Hf Hf Hf Hf Hf O O Hf O O O O Hf Hf O Hf O O Hf O Hf O O O O Hf Hf Hf O O O O Be O O Ho O Be Ho O Be Be O O O O Ho O O O O Be O Ho Ho Be O O Ho", "tags": "110001111000001110101000011001101010100010010100000011001001111111111100121211121111221212211211111221221222122112122122212212122222111122121211111111111111111111111111111", "positions_angstrom": [[6.082, 7.556, 17.146], [6.961, 2.317, 11.099], [5.775, 4.204, 5.364], [0.482, 7.724, 6.007], [7.397, 4.171, 7.374], [2.671, 3.494, 9.744], [5.583, 10.214, 10.9], [7.608, 7.641, 16.648], [6.571, 3.588, 12.037], [7.151, 4.893, 5.927], [1.87, 5.605, 8.242], [2.647, 4.184, 8.253], [4.549, 8.046, 6.265], [10.038, 4.964, 7.238], [7.048, 2.612, 9.494], [6.834, 5.363, 10.318], [6.293, 6.692, 9.652], [0.224, 9.252, 5.462], [7.608, 7.656, 9.517], [6.677, 8.81, 7.378], [5.748, 1.272, 11.313], [1.114, 0.074, 5.915], [10.056, 5.0, 5.607], [2.691, 8.866, 8.168], [0.391, 0.531, 7.283], [0.805, 4.312, 11.228], [2.447, 4.163, 11.26], [0.072, 7.45, 7.582], [1.223, 1.496, 5.134], [10.009, 5.863, 9.639], [0.065, 0.73, 12.459], [8.544, 4.627, 5.103], [2.776, 9.189, 9.752], [0.797, 4.043, 5.127], [2.745, 3.046, 12.341], [3.434, 2.932, 5.418], [6.773, 10.04, 9.774], [5.918, 7.465, 6.896], [4.088, 4.281, 7.517], [10.306, 6.548, 5.125], [5.743, 9.394, 12.289], [8.363, 1.619, 7.468], [0.286, 5.98, 8.263], [8.845, 5.048, 11.927], [2.669, 10.062, 5.968], [7.201, 5.079, 11.881], [9.507, 0.617, 8.091], [7.537, 9.067, 8.723], [5.611, 6.534, 8.188], [2.092, 7.518, 5.955], [8.942, 9.605, 8.196], [4.738, 3.371, 6.321], [8.36, 1.831, 11.792], [9.932, 1.263, 9.498], [7.131, 2.637, 7.858], [1.788, 3.089, 7.38], [0.286, 6.855, 11.895], [5.706, 2.26, 7.091], [6.842, 6.506, 5.959], [3.691, 7.557, 12.828], [4.158, 9.958, 10.153], [9.343, 1.624, 13.1], [3.739, 7.012, 11.364], [5.139, 7.299, 10.593], [6.573, 6.058, 12.943], [2.608, 7.739, 10.453], [1.789, 5.475, 13.871], [1.567, 10.055, 10.392], [1.444, 6.942, 14.493], [10.212, 5.56, 11.217], [1.808, 2.898, 5.743], [3.081, 8.616, 6.603], [3.515, 8.091, 18.28], [2.014, 8.993, 23.893], [2.923, 3.165, 19.306], [5.514, 8.991, 23.889], [5.481, 0.126, 20.252], [0.109, 6.653, 19.782], [0.193, 5.411, 18.208], [3.765, 2.593, 23.455], [7.768, 6.94, 15.196], [3.895, 1.541, 19.677], [6.181, 0.231, 15.623], [2.003, 0.435, 20.045], [3.767, 4.063, 22.064], [7.266, 4.061, 22.073], [1.939, 4.362, 18.09], [2.023, 6.55, 23.838], [8.385, 9.102, 16.484], [0.264, 4.066, 22.077], [7.264, 2.589, 23.46], [5.672, 2.684, 19.638], [7.802, 2.246, 17.928], [9.014, 6.549, 23.845], [4.308, 6.932, 16.428], [0.115, 1.433, 19.727], [4.053, 2.361, 15.278], [7.2, 10.095, 18.597], [2.054, 5.838, 20.067], [2.018, 3.741, 23.885], [7.268, 1.336, 21.874], [4.206, 0.573, 15.802], [3.773, 6.591, 21.879], [0.257, 1.34, 21.879], [9.062, 0.092, 20.257], [5.517, 5.18, 22.361], [0.262, 9.311, 22.08], [7.267, 6.589, 21.883], [8.416, 7.159, 17.986], [3.763, 9.311, 22.073], [9.012, 3.74, 23.893], [7.322, 6.574, 19.734], [9.03, 3.95, 18.397], [3.766, 7.842, 23.466], [9.125, 9.167, 18.66], [0.264, 7.844, 23.473], [9.014, 5.181, 22.369], [4.937, 5.559, 15.12], [5.516, 1.297, 23.825], [7.265, 7.841, 23.469], [3.763, 1.336, 21.874], [8.954, 2.636, 20.062], [7.267, 9.308, 22.075], [5.516, 6.547, 23.839], [0.074, 4.37, 15.038], [0.263, 2.593, 23.463], [7.153, 4.822, 18.578], [5.515, 10.425, 22.356], [0.266, 6.592, 21.888], [9.012, 8.992, 23.897], [2.013, 10.428, 22.362], [5.512, 3.739, 23.886], [3.934, 6.724, 19.644], [5.452, 7.998, 14.601], [10.008, 2.978, 13.726], [9.041, 5.334, 20.22], [2.013, 1.301, 23.83], [9.013, 10.428, 22.363], [7.305, 1.399, 19.709], [2.018, 5.182, 22.363], [9.266, 3.936, 16.369], [9.011, 1.298, 23.836], [5.459, 5.373, 20.219], [5.757, 7.931, 19.813], [5.997, 6.511, 14.293], [3.755, 9.903, 14.117], [2.442, 7.217, 15.748], [1.033, 1.629, 10.72], [8.897, 7.899, 20.233], [4.527, 8.686, 13.455], [8.08, 0.839, 16.389], [1.371, 8.486, 13.904], [9.075, 7.28, 14.374], [5.976, 4.165, 19.328], [0.502, 8.276, 18.726], [10.355, 6.516, 14.902], [2.247, 10.212, 15.98], [8.538, 0.798, 14.233], [3.512, 4.081, 14.28], [1.758, 4.012, 16.08], [3.893, 0.632, 17.9], [0.451, 2.929, 18.476], [8.98, 8.437, 13.38], [2.38, 9.48, 14.653], [3.42, 5.421, 11.356], [7.122, 9.383, 13.996], [0.213, 8.941, 12.13], [6.015, 9.41, 19.415], [3.77, 5.553, 17.913], [10.304, 0.253, 18.048], [2.03, 9.704, 18.01]]}, "structure_after_r2SCAN": {"cell_angstrom": [10.5, 10.5, 29.0], "elements": "O Si O Si O O Si Si O Si O Si O O O O Si O O O O Si Si O O O Si O O O O O Si O O O O Si O O O O Si O O Si Si Si O O O Si O O Si O O O O O O Si Si O O O O O Si Si Si Si O O O O O Hf O Hf O Hf O O O O Hf O O O Hf O O O Hf Hf O O O O O Hf O O O Hf O O O O O Hf Hf Hf Hf Hf Hf O O Hf O O O O Hf Hf O Hf O O Hf O Hf O O O O Hf Hf Hf O O O O Be O O Ho O Be Ho O Be Be O O O O Ho O O O O Be O Ho Ho Be O O Ho", "tags": "110001111000001110101000011001101010100010010100000011001001111111111100121211121111221212211211111221221222122112122122212212122222111122121211111111111111111111111111111", "positions_angstrom": [[6.272, 7.374, 17.05], [6.958, 2.279, 11.09], [5.775, 4.204, 5.364], [0.482, 7.724, 6.007], [7.397, 4.171, 7.374], [2.683, 3.446, 9.72], [5.615, 10.19, 10.905], [7.787, 7.471, 16.531], [6.59, 3.569, 12.008], [7.151, 4.893, 5.927], [1.87, 5.605, 8.242], [2.647, 4.184, 8.253], [4.549, 8.046, 6.265], [10.038, 4.964, 7.238], [7.034, 2.584, 9.49], [6.903, 5.323, 10.249], [6.327, 6.664, 9.634], [0.224, 9.252, 5.462], [7.622, 7.65, 9.503], [6.677, 8.81, 7.378], [5.735, 1.248, 11.332], [1.114, 0.074, 5.915], [10.056, 5.0, 5.607], [2.691, 8.866, 8.168], [0.391, 0.531, 7.283], [0.843, 4.231, 11.217], [2.492, 4.111, 11.239], [0.072, 7.45, 7.582], [1.223, 1.496, 5.134], [10.032, 5.834, 9.649], [0.064, 0.621, 12.375], [8.544, 4.627, 5.103], [2.811, 9.181, 9.745], [0.797, 4.043, 5.127], [2.825, 3.002, 12.32], [3.434, 2.932, 5.418], [6.804, 10.047, 9.781], [5.918, 7.465, 6.896], [4.088, 4.281, 7.517], [10.306, 6.548, 5.125], [5.82, 9.326, 12.259], [8.363, 1.619, 7.468], [0.286, 5.98, 8.263], [8.891, 4.979, 11.906], [2.669, 10.062, 5.968], [7.251, 5.039, 11.815], [9.507, 0.617, 8.091], [7.537, 9.067, 8.723], [5.611, 6.534, 8.188], [2.092, 7.518, 5.955], [8.942, 9.605, 8.196], [4.738, 3.371, 6.321], [8.352, 1.773, 11.767], [9.938, 1.28, 9.487], [7.131, 2.637, 7.858], [1.788, 3.089, 7.38], [0.377, 6.756, 11.906], [5.706, 2.26, 7.091], [6.842, 6.506, 5.959], [3.766, 7.458, 12.814], [4.2, 9.921, 10.15], [9.365, 1.524, 13.039], [3.775, 6.964, 11.332], [5.172, 7.26, 10.574], [6.629, 6.069, 12.825], [2.632, 7.747, 10.476], [1.927, 5.382, 13.804], [1.6, 10.052, 10.365], [1.572, 6.85, 14.426], [10.266, 5.488, 11.212], [1.808, 2.898, 5.743], [3.081, 8.616, 6.603], [3.723, 7.934, 18.18], [2.251, 8.82, 23.762], [3.178, 2.974, 19.117], [5.752, 8.818, 23.758], [5.719, -0.055, 20.122], [0.346, 6.475, 19.654], [0.444, 5.254, 18.078], [4.002, 2.42, 23.324], [7.899, 6.833, 15.05], [4.126, 1.359, 19.553], [6.3, 0.029, 15.54], [2.233, 0.26, 19.925], [4.004, 3.89, 21.933], [7.504, 3.889, 21.942], [2.162, 4.182, 17.938], [2.26, 6.377, 23.706], [8.571, 8.927, 16.361], [0.501, 3.893, 21.945], [7.501, 2.416, 23.328], [5.905, 2.507, 19.509], [8.059, 2.069, 17.814], [9.251, 6.376, 23.713], [4.459, 6.844, 16.318], [0.341, 1.254, 19.596], [4.246, 2.26, 15.255], [7.428, 9.933, 18.455], [2.289, 5.649, 19.961], [2.255, 3.569, 23.754], [7.506, 1.164, 21.742], [4.342, 0.449, 15.705], [4.01, 6.418, 21.748], [0.494, 1.167, 21.747], [9.291, -0.095, 20.126], [5.754, 5.007, 22.23], [0.499, 9.138, 21.948], [7.505, 6.416, 21.751], [8.626, 6.972, 17.841], [4.0, 9.138, 21.941], [9.25, 3.567, 23.762], [7.54, 6.397, 19.598], [9.26, 3.78, 18.293], [4.003, 7.669, 23.334], [9.363, 8.987, 18.527], [0.501, 7.672, 23.341], [9.252, 5.008, 22.238], [5.035, 5.448, 15.003], [5.753, 1.124, 23.694], [7.502, 7.668, 23.338], [4.001, 1.163, 21.742], [9.185, 2.455, 19.955], [7.504, 9.136, 21.944], [5.753, 6.374, 23.707], [0.226, 4.259, 14.913], [0.5, 2.42, 23.332], [7.374, 4.634, 18.461], [5.753, 10.252, 22.225], [0.504, 6.419, 21.756], [9.25, 8.82, 23.766], [2.25, 10.256, 22.231], [5.749, 3.566, 23.754], [4.154, 6.536, 19.515], [5.525, 7.908, 14.556], [10.075, 2.864, 13.64], [9.28, 5.158, 20.082], [2.25, 1.128, 23.698], [9.25, 10.256, 22.232], [7.536, 1.228, 19.585], [2.255, 5.009, 22.232], [9.464, 3.869, 16.269], [9.248, 1.125, 23.705], [5.676, 5.188, 20.087], [5.993, 7.761, 19.681], [6.026, 6.418, 14.175], [3.839, 9.847, 13.992], [2.557, 7.106, 15.697], [1.037, 1.588, 10.703], [9.122, 7.714, 20.085], [4.613, 8.614, 13.392], [8.179, 0.62, 16.306], [1.481, 8.407, 13.858], [9.213, 7.184, 14.258], [6.183, 3.987, 19.186], [0.734, 8.102, 18.61], [10.479, 6.421, 14.807], [2.384, 10.107, 15.912], [8.582, 0.675, 14.164], [3.626, 3.946, 14.243], [1.93, 3.843, 15.93], [4.115, 0.425, 17.795], [0.678, 2.767, 18.364], [9.104, 8.361, 13.281], [2.487, 9.412, 14.568], [3.447, 5.382, 11.251], [7.229, 9.229, 13.921], [0.346, 8.851, 12.091], [6.233, 9.239, 19.263], [3.968, 5.398, 17.778], [10.547, 0.069, 17.941], [2.242, 9.537, 17.922]]}, "notes_on_the_results": {"known_limit": "Where our DFT code holds a lanthanide's 4f shell in the core, it uses pslibrary's PAW files with an added f projector. That projector was set by agreement with VASP, so a repeat in VASP isn't wholly independent. "}, "run_times": ["melt and quench of 2 cells with the learned potential PET-MAD, 64 runs (171 atoms): 2,297 to 5,352 s each on 4 vCPUs (AMD EPYC, Intel Xeon).", "r²SCAN relaxation in our DFT code, 128 runs (171 atoms): 134 to 730 s each on 16 vCPUs (AMD EPYC, Intel Xeon).", "HSE06 single point in our DFT code, 4 runs (171 atoms): 404 to 484 s each on 16 vCPUs (AMD EPYC)."]}